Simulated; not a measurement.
{"film": "amorphous In–Ga–Zn oxide (In:Ga:Zn = 1:1:4)", "defect": "an oxygen vacancy", "method": "Plane-wave PAW DFT in VASP 6.6.1, with the potentials In_d, Ga_d_GW, Zn, O and H, at 450 eV, in a periodic amorphous cell of about 72 metal atoms, made self-consistent at the one k-point (¼, ¼, ¼). Each run begins with a rough one in PBEsol, which in a charged cell gives a BRMIX warning, as it starts from neutral atoms. Every run is a single point at a structure that r²SCAN relaxed in our DFT code, in a cell that a learned potential had quenched. A defect's structure is a minimum from a search about one site. It needn't be the lowest there, nor its charge the stable one. The cell has one defect for about 100 O, and a uniform background cancels any charge. Its O are matched to the perfect film's by the least movement, which also names any vacant site, and a distance from the defect is from the nearest of that site and its H. r²SCAN and LAK are meta-GGAs, and HSE06 is a screened hybrid. A quadrupole coupling, as NMR sees it, is C_Q = eQV_zz/h, where V_zz is the largest principal value in size of the electric field gradient at the nucleus, with the atoms at rest and no spin. η is that tensor's asymmetry, from 0 to 1, and near 1 the sign of C_Q means little. Q is 2.85783 for ²H, −25.58 for ¹⁷O, 772 for ¹¹⁵In, 107 for ⁷¹Ga and 122 for ⁶⁷Zn, in mb (Pyykkö, Mol. Phys. 116, 1328, 2018), the last good to 8%. The cores are frozen, so their polarisation is left out. The atoms described are any H, any hydroxyl's O, the nearest metal to any H on metal and, where electrons are trapped, the nearby metal or pair of metals whose spheres gain most s electrons in r²SCAN. Beside an H, those must also match the metals that hold the electrons in our DFT code. If that leaves no O or no metal, the most changed one is added, which is that within 4 Å whose 1s level the defect moves most, up or down. In, Ga and Zn count as bonded to O within 2.65, 2.35 and 2.5 Å, and to H within 2.45, 2.2 and 2.25, and H to O within 1.3.", "film's_making": "The film is modelled by 6 cubic, periodic and stoichiometric cells of 156 atoms, with no surface and no hydrogen of their own. A learned potential cooled each from a melt, at 10 K/ps from 1,900 to 700 K, at no pressure. 2 more of this film's cells were dropped for beginning to crystallise. r²SCAN relaxed the cells to zero pressure, though a cube keeps a shear stress of about 1 GPa, and aged them: it put a vacancy (neutral, and +2) or a proton at each O, or a hydride beside each metal atom, relaxed, undid that and relaxed again, and kept any form that was over 0.04 eV lower with no O–O or metal–metal bond. A wider search can still find lower ones. A sputtered or ALD film isn't made so, and its structure may differ.", "known_errors": "Against PySCF's r²SCAN with all electrons in 11 small molecules, the gradients at In, Ga and Zn were on average 10 to 12% too small with the usual potentials, and 2 to 4% with semicore ones, which free the next s and p shells. With either they were about 4% too small at O, and 3% too large at H. In four cells of amorphous InGaZnO₄, semicore potentials raised In's by 10%, Ga's by 9% and Zn's by 4%. No value here is corrected for that. In five defects' cells with the usual potentials, a cutoff of 600 eV or four k-points moved an element's in r²SCAN by under 1% on average. No larger cell was tried, and no second code has repeated a film.", "lab_check": "Against seven measured couplings of Zn, Ga and O in crystalline oxides and hydroxides, r²SCAN's median miss was 20%, which misses our bar of 15%, LAK's 20% and HSE06's 18%. r²SCAN's were 20 to 26% too small at three Ga, 43% at the one Zn, and up to 17% too large at three O. With semicore potentials, which we tried afterwards, its median miss was 18%. We found none at In or H, or in a film.", "series": "Quadrupole couplings: oxygen vacancies in amorphous In–Ga–Zn oxide (In:Ga:Zn = 1:1:4)", "cell": {"name": "cell 2, site 119", "atoms_with_no_defect": "In12 Ga12 Zn48 O84", "side_Å": 12.43, "film's_density_g/cm³": 5.7}, "charge": "0", "metals_about_the_vacant_site_in_the_perfect_film": "In2Zn2", "atoms_within_4_Å_of_the_defect_or_described_below,_by_their_numbers_in_this_cell,_xyz_in_Å": "the vacant site: 0.00 0.00 0.00; In 0: 0.35 -0.49 -1.73; In 2: 0.21 2.13 0.38; Zn 69: 1.38 -1.33 1.47; O 136: -0.46 2.01 -1.79; O 94: 0.71 -2.65 0.19; O 125: -1.81 -1.16 -1.98; Zn 51: -2.89 -0.60 -0.47; O 79: 0.02 -0.75 2.92; O 111: 2.33 2.09 0.23; O 153: -1.79 2.45 1.00; O 114: -2.96 -0.34 1.41; O 103: 2.68 -0.48 -1.93; O 113: 3.07 -0.28 1.34; Zn 45: -1.81 -1.43 2.56; O 139: 0.85 2.09 2.73; Ga 13: -2.29 2.06 -2.12; In 7: 3.74 0.53 -0.46; Ga 18: -2.97 1.40 1.94; Zn 61: -0.36 1.02 3.74; O 154: -3.55 1.10 -1.20; O 123: 0.34 -0.67 -3.91", "about_this_form": ["In r²SCAN this form's highest filled level lies over the conduction edge or within 0.3 eV of it, so in a larger cell the band may take its electrons."], "nuclei": [{"nucleus": "¹⁷O of atom 136", "is": "the most changed O within 4 Å", "neighbours_(and_how_many_O_each_metal_has)": "Ga at 1.86 Å (4 O), Zn at 1.93 Å (4 O), In at 2.28 Å (5 O), In at 2.63 Å (4 O)", "from_the_defect_Å": 2.73, "in_the_perfect_film": "Ga at 1.82 Å (4 O), Zn at 1.88 Å (4 O), In at 2.21 Å (6 O)", "moved_from_there_Å": 0.22, "in_the_perfect_film_in_r²SCAN": {"C_Q_MHz": 5.28, "η": 0.6}, "C_Q_MHz": {"r²SCAN": 3.72, "LAK": 3.53, "HSE06": 3.93}, "η": {"r²SCAN": 0.77, "LAK": 0.84, "HSE06": 0.77}}, {"nucleus": "¹¹⁵In of atom 0", "is": "a metal with a share of the trapped electrons", "neighbours": "O at 2.19, 2.28, 2.34 and 2.63 Å; nearest metal In at 3.36 Å", "from_the_defect_Å": 1.83, "in_the_perfect_film": "O at 2.18, 2.18, 2.18, 2.19, 2.37 and 2.38 Å; nearest metal Zn at 3.08 Å", "moved_from_there_Å": 0.66, "s_electrons_gained_in_r²SCAN": 0.22, "in_the_perfect_film_in_r²SCAN": {"C_Q_MHz": 235, "η": 0.25}, "C_Q_MHz": {"r²SCAN": 301, "LAK": 301, "HSE06": 318}, "η": {"r²SCAN": 0.52, "LAK": 0.56, "HSE06": 0.54}}, {"nucleus": "¹¹⁵In of atom 2", "is": "a metal with a share of the trapped electrons", "neighbours": "O at 2.10, 2.12, 2.13, 2.28 and 2.44 Å; nearest metal In at 3.20 Å", "from_the_defect_Å": 2.17, "in_the_perfect_film": "O at 2.12, 2.14, 2.15, 2.15, 2.21 and 2.51 Å; nearest metal In at 3.21 Å", "moved_from_there_Å": 0.05, "s_electrons_gained_in_r²SCAN": 0.05, "in_the_perfect_film_in_r²SCAN": {"C_Q_MHz": 256, "η": 0.38}, "C_Q_MHz": {"r²SCAN": 221, "LAK": 225, "HSE06": 235}, "η": {"r²SCAN": 0.67, "LAK": 0.6, "HSE06": 0.66}}], "other_atoms_within_4_Å": {"columns": "the atom (and its neighbours), its distance from the defect in Å, C_Q in MHz in the perfect film in r²SCAN, the same here in r²SCAN, LAK and HSE06, and η here in r²SCAN", "rows": ["Zn 69 (4 O, was 5 O) 2.42 -6.4 -13.7 -14.0 -14.3 0.91", "O 94 (GaZn2, was InGaZn2) 2.75 3.12 3.53 3.35 3.68 0.91", "O 125 (InZn3) 2.93 2.75 2.11 1.99 2.12 0.25", "Zn 51 (4 O) 2.99 29.6 -22.8 -23.1 -24.1 0.67", "O 79 (InZn3) 3.02 2.26 2.44 2.37 2.47 0.34", "O 111 (In3Zn) 3.14 2.46 2.68 2.51 2.82 0.69", "O 153 (In2Ga) 3.20 4.18 4.56 4.18 4.76 0.37", "O 114 (GaZn2) 3.30 -2.66 2.88 2.63 3.07 0.83", "O 103 (In2Zn2) 3.34 -2.14 -2.04 -2.01 -2.09 0.67", "O 113 (In3Zn) 3.36 -2.47 -2.55 -2.42 -2.59 0.58", "Zn 45 (4 O) 3.45 -6.8 9.6 9.8 9.9 0.63", "O 139 (In2Zn2) 3.54 -2.60 2.34 2.18 2.45 0.79", "Ga 13 (4 O) 3.74 16.1 13.2 13.5 14.1 0.70", "In 7 (5 O) 3.81 -222 -187 -185 -197 0.72", "Ga 18 (4 O) 3.82 -9.4 -10.3 -10.4 -10.9 0.60", "Zn 61 (4 O) 3.90 19.2 19.1 19.6 19.5 0.76", "O 154 (GaZn2, was GaZn3) 3.91 -3.41 -4.07 -3.90 -4.17 0.75", "O 123 (InGaZn) 3.98 5.18 5.03 4.68 5.25 0.58"]}, "run_times": ["r²SCAN ground state, with core levels and field gradients, in VASP, 2 runs (155 to 156 atoms): 585 to 633 s each on 16 vCPUs (AMD EPYC, Intel Xeon).", "LAK ground state, with core levels and field gradients, in VASP (155 atoms): 505 s on 16 vCPUs (Intel Xeon).", "HSE06 ground state, with core levels and field gradients, in VASP (155 atoms): 3,690 s on 16 vCPUs (AMD EPYC)."]}